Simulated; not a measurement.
{"formula": "Si2CN4", "space_group": "Aea2", "property": "a dopant's or impurity's charge states, levels and formation energy", "of": {"defect": "B on C's site"}, "series": ["Guests on C's site in Si2CN4 (Aea2)", "B on C's site in different crystals"], "results": {"r²SCAN": {"method": {"name": "r²SCAN supercell at one k-point, searched from several starting structures in PBEsol, corrected for its size, and set against HSE06's band edges, with the energies of the states that are stable or nearly so from a larger supercell of 168 atoms", "program": "VASP 6.6.1 for the supercells and the alignment of the band edges, and our DFT code for the host's permittivities, gap in HSE06 and competing phases, with our own scripts for the search, the relaxations and the size correction", "known_error": "As it's run here, 23 levels of single acceptors were 0.20 eV from measured ones on average, or 48% of their mean depth, and mostly too deep. It gave no value for 1 more, which may be the harder ones. The tests of the method as it's run here weren't blind: the calculation, and our rules for which values count, were refined after results on those cases had been seen, though nothing was fitted to them. With earlier builds and no larger supercell, a blind test missed our pass mark on 15 acceptors, whose depths were 0.20 eV from measured ones on average (75% of the mean depth), and mostly too large. Localised holes have come out as much as 0.8 eV too deep, which for Zn in Ga₂O₃ was 108% of the measured depth. Formation energies were checked only for 8 interstitial 3d metals in Si, and were 0.43 eV (16%) from measured ones on average, and mostly too low.", "formation_energies": "They are VASP's, all raised by 0.08 eV, which is our DFT code's difference from it on single points at a charge of −1, each with its own elements. That is because VASP's PAW files here are lighter."}, "values": {"host_band_gap_in_HSE06_eV": 5.77, "stable_charges": [0, -1], "further_charges_may_be_stable": true, "transition_levels": [{"charges": "0/-1", "rests_on": "the carrier's orbital in the distorted cell without it, which avoids self-interaction", "above_valence_band_eV": 2.28, "below_conduction_band_eV": 3.49, "kind": "hole localised at the defect"}], "formation_energy_with_fermi_level_at_valence_band_top_eV": {"0": 2.56, "-1": 4.84}, "formation_energy_with_fermi_level_in_mid_gap_eV": 1.96, "growth_for_these_energies": {"chemical_potentials_from_elements_at_0_K_eV": {"B": -2.75, "C": 0.0}, "in_equilibrium_with": ["the phases into which the crystal would decompose, in its place", "elemental C", "solid BN from the Materials Project"]}, "unpaired_electrons": {"0": 1, "-1": 0}, "capture_of_a_carrier": {"charge_before": 0, "captures": "electron", "zero_phonon_line_eV": 3.49, "relaxation_energy_eV": 0.63, "mean_phonon_energy_meV": 107, "huang_rhys_factor": 5.9, "classical_barrier_to_nonradiative_capture_eV": 3.21, "emission_peak_if_radiative_eV": 2.85, "emission_width_at_300_K_eV": 0.62}}, "bader_charges": {"method": "Bader's partition of r²SCAN's density in our DFT code, on VASP's structures and spins, in units of e. They are usually much smaller than formal charges.", "by_the_cell's_charge": {"−1": {"guest": 2.26, "atom_that_it_replaces": 1.94, "nearest_neighbours": [{"element": "N", "count": 2, "mean_charge": -2.34, "in_the_perfect_crystal": -1.81}]}}}, "second_code": {"method": "Our DFT code repeated the stable states in r²SCAN as single points on VASP's structures and spins, with its own PAW files and its own energies of the elements. It then searched each for a lower electronic state, with the spin free and the atoms held. The structures, the band edges, any change in a larger supercell and any hydrogen-like estimate are taken from the first calculation, so those aren't checked. For a localised carrier only the closed shell at its structure was repeated, since its energy is taken from that.", "levels_above_valence_band": {"(0/−1)": {"VASP_eV": 2.28, "dft_eV": 2.26, "difference_as_percent_of_the_gap": -0.3}}, "formation_energy_from_the_elements_in_mid_gap": {"VASP_eV": -0.87, "dft_eV": -0.79, "difference_as_percent": 9.0}, "search_by_charge": {"−1": "It found no state more than 0.05 eV lower."}}}, "HSE06": {"method": {"name": "HSE06 supercell at one k-point, with the atoms relaxed from where r²SCAN left them after a search in PBEsol, and corrected for its size, with r²SCAN's changes of energy in a larger supercell of 168 atoms", "program": "Our DFT code, after the semilocal runs in VASP 6.6.1, with our own scripts for the search, the relaxations and the size correction", "known_error": "As it's run here, 22 levels of single acceptors were 0.12 eV from measured ones on average, or 29% of their mean depth. It gave no value for 2 more, which may be the harder ones. The tests of the method as it's run here weren't blind: the calculation, and our rules for which values count, were refined after results on those cases had been seen, though nothing was fitted to them. It usually binds a localised hole less deeply than the study in r²SCAN does."}, "values": {"host_band_gap_eV": 5.78, "stable_charges": [0, -1], "further_charges_may_be_stable": true, "transition_levels": [{"charges": "0/-1", "above_valence_band_eV": 1.61, "below_conduction_band_eV": 4.17}], "capture_of_a_carrier": {"charge_before": 0, "captures": "electron", "zero_phonon_line_eV": 4.17, "relaxation_energy_eV": 0.71, "mean_phonon_energy_meV": 105, "huang_rhys_factor": 6.8, "classical_barrier_to_nonradiative_capture_eV": 4.19, "emission_peak_if_radiative_eV": 3.46, "emission_width_at_300_K_eV": 0.65}}}, "DD-RSH-CAM": {"method": {"name": "DD-RSH-CAM supercell at one k-point, with the atoms relaxed from where r²SCAN left them after a search in PBEsol, and corrected for its size, with r²SCAN's changes of energy in a larger supercell of 168 atoms", "program": "Our DFT code, after the semilocal runs in VASP 6.6.1, with our own scripts for the search, the relaxations and the size correction", "known_error": "As it's run here, 20 levels of single acceptors were 0.53 eV from measured ones on average, or 122% of their mean depth, and mostly too deep. We count that as a miss. It gave no value for 4 more, which may be the harder ones. The tests of the method as it's run here weren't blind: the calculation, and our rules for which values count, were refined after results on those cases had been seen, though nothing was fitted to them. Localised holes have come out over 1 eV too deep, which for Li in MgO is over 150% of the measured depth."}, "values": {"host_band_gap_eV": 7.46, "stable_charges": [1, 0, -1], "further_charges_may_be_stable": true, "transition_levels": [{"charges": "+1/0", "above_valence_band_eV": 0.61, "below_conduction_band_eV": 6.85}, {"charges": "0/-1", "above_valence_band_eV": 2.57, "below_conduction_band_eV": 4.89}], "capture_of_a_carrier": {"charge_before": 0, "captures": "electron", "zero_phonon_line_eV": 4.89, "relaxation_energy_eV": 0.76, "mean_phonon_energy_meV": 111, "huang_rhys_factor": 6.9, "classical_barrier_to_nonradiative_capture_eV": 5.6, "emission_peak_if_radiative_eV": 4.13, "emission_width_at_300_K_eV": 0.69}}}}, "agreement": "The functionals r²SCAN, HSE06 and DD-RSH-CAM agree that this defect can turn negative (an acceptor level), but not on whether it can also turn positive (a donor level): in r²SCAN and HSE06 it is stable at a charge of 0 and −1; in DD-RSH-CAM at +1, 0 and −1. A level counts here however deep it is, and needn't dope the crystal. Further charges may be stable in each. The one level that can be compared is (0/−1): r²SCAN, HSE06 and DD-RSH-CAM put it 40%, 28% and 34% of the way up their gaps, and differ by 12% of the gap. These results aren't independent: the hybrids start from r²SCAN's structures and spins, or from each other's, and try no other charge, and r²SCAN takes HSE06's band edges.", "formation_energy_from_the_elements_in_mid_gap": {"about": "The guest comes from its element at 0 K, and any atom that it replaces returns to its own, so no compound limits their chemical potentials. The Fermi level is in the middle of HSE06's gap, and each method has its own lowest charge there. The elements have r²SCAN's structures and magnetic orders in each method, but for weak moments and moves worth under 0.05 eV, and any change that r²SCAN found in a larger supercell is added in each. Unless it's noted otherwise, the r²SCAN and rev-vdW-DF2 values are VASP's, shifted by our DFT code's difference from it on single points in r²SCAN. The HSE06 value comes from the same code and supercells as its levels, with no dispersion forces. The rev-vdW-DF2 value comes from single points in VASP on r²SCAN's structures and spins, at each charge within 0.5 eV of the lowest in r²SCAN. HSE06's and rev-vdW-DF2's formation energies haven't been checked against measurements.", "r²SCAN": {"program": "VASP, shifted towards our DFT code", "charge": -1, "energy_eV": -0.79}, "HSE06": {"program": "our DFT code", "charge": -1, "energy_eV": -0.72, "by_charge_with_fermi_level_at_valence_band_top_eV": {"0": 0.56, "−1": 2.17}}, "rev-vdW-DF2": {"program": "VASP, shifted towards our DFT code", "charge": -1, "energy_eV": -0.7}, "agreement": {"on_the_sign": "they agree", "spread_eV": 0.09, "spread_as_percent_of_the_mean_size": 12}}, "explaining_quantities": {"about": "These are for the first supercell, and the charges that came out stable, except those whose energy is only an estimate. Each functional relaxes from the last one's structure, and stops once it's predicted to gain under 8 meV more (16 in r²SCAN, after its first step), so distances may be a few hundredths of an Å off its own minimum, or still the last one's. One k-point can split bonds that should be equal, by as much as 6% for a soft centre in a narrow gap, and so a splitting of that size doesn't show a real distortion. A guest's move off its site may be false too. Orbitals are Kohn–Sham ones at the supercell's one k-point, which misses the band edges, and count from that functional's own valence-band top with no correction for the cell's charge, so they aren't transition levels. The nearest atoms needn't all be bonded.", "host_band_edges_on_r²SCAN's_structure_with_the_mean_potentials_aligned": {"r²SCAN": {"valence_band_top_eV": 0.0, "conduction_band_bottom_eV": 4.94}, "HSE06": {"valence_band_top_eV": -0.61, "conduction_band_bottom_eV": 5.17}}, "host_static_permittivity_in_r²SCAN_principal_values": [5.0, 5.1, 8.9], "r²SCAN": {"moments_and_shares": "within VASP's atomic spheres", "nearest_atoms_of_the_replaced_atom_Å": {"N": [1.21, 1.21]}, "by_charge": {"0": {"nearest_atoms_Å": {"N": [1.3, 1.3]}, "guest_off_its_site_Å": 0.1, "largest_move_of_a_host_atom_Å": 0.17, "percent_of_the_trapped_carrier_on_the_guest": 0}, "-1": {"nearest_atoms_Å": {"N": [1.3, 1.3]}, "guest_off_its_site_Å": 0.11, "largest_move_of_a_host_atom_Å": 0.17, "the_cell's_moment_μB": 0, "highest_filled_orbital": {"eV": 1.07, "percent_on_the_guest": 0}, "lowest_empty_orbital": {"eV": 5.11, "percent_on_the_guest": 0}}}}, "HSE06": {"moments_and_shares": "Hirshfeld's and Voronoi's, in our DFT code", "nearest_atoms_of_the_replaced_atom_Å": {"N": [1.2, 1.2]}, "by_charge": {"0": {"nearest_atoms_Å": {"N": [1.3, 1.3]}, "guest_off_its_site_Å": 0.11, "largest_move_of_a_host_atom_Å": 0.18, "the_cell's_moment_μB": 1, "moment_on_the_guest_μB": -0.01, "highest_filled_orbital": {"eV": -0.04, "percent_on_the_guest": 1}, "lowest_empty_orbital": {"eV": 1.62, "percent_on_the_guest": 5}}, "-1": {"nearest_atoms_Å": {"N": [1.3, 1.3]}, "guest_off_its_site_Å": 0.1, "largest_move_of_a_host_atom_Å": 0.16, "the_cell's_moment_μB": 0, "highest_filled_orbital": {"eV": 1.04, "percent_on_the_guest": 4}, "lowest_empty_orbital": {"eV": 5.96, "percent_on_the_guest": 0}}}}, "DD-RSH-CAM": {"moments_and_shares": "Hirshfeld's and Voronoi's, in our DFT code", "nearest_atoms_of_the_replaced_atom_Å": {"N": [1.19, 1.19]}, "by_charge": {"+1": {"nearest_atoms_Å": {"N": [1.3, 1.3]}, "guest_off_its_site_Å": 0.0, "largest_move_of_a_host_atom_Å": 0.19, "the_cell's_moment_μB": 2, "moment_on_the_guest_μB": -0.07, "highest_filled_orbital": {"eV": -0.1, "percent_on_the_guest": 0}, "lowest_empty_orbital": {"eV": 2.24, "percent_on_the_guest": 7}}, "0": {"nearest_atoms_Å": {"N": [1.29, 1.3]}, "guest_off_its_site_Å": 0.1, "largest_move_of_a_host_atom_Å": 0.19, "the_cell's_moment_μB": 1, "moment_on_the_guest_μB": -0.05, "highest_filled_orbital": {"eV": -0.06, "percent_on_the_guest": 1}, "lowest_empty_orbital": {"eV": 3.48, "percent_on_the_guest": 5}}, "-1": {"nearest_atoms_Å": {"N": [1.29, 1.29]}, "guest_off_its_site_Å": 0.09, "largest_move_of_a_host_atom_Å": 0.16, "the_cell's_moment_μB": 0, "highest_filled_orbital": {"eV": 1.06, "percent_on_the_guest": 4}, "lowest_empty_orbital": {"eV": 7.64, "percent_on_the_guest": 0}}}}}, "structure": {"host": {"relaxed_in": "r²SCAN", "relaxed_by": "our DFT code", "cell": {"a": 5.467, "b": 13.926, "c": 4.85}, "sites": [["Si", "8b", 0.097, 0.2023, 0], ["C", "4a", 0, 0, 0.0491], ["N", "8b", 0.0282, 0.0856, 0.0553], ["N", "8b", 0.1257, 0.228, 0.6543]], "starting_structure": "a calculated one from the Materials Project"}, "defect_in_r²SCAN": {"supercell_vectors_Å": [[10.935, 0.0, 0.0], [5.467, -6.963, -7.274], [5.467, 6.963, -7.274]], "the_16_nearest_atoms_from_the_guest_by_charge_Å": {"0": [["N", 0.22, 1.28, 0.04], ["N", -0.22, -1.28, 0.06], ["Si", -0.55, -2.87, -0.33], ["Si", 0.55, 2.88, -0.33], ["C", 2.75, 0.02, 2.32], ["C", -2.75, -0.02, 2.32], ["N", 2.6, 1.22, 2.33], ["N", -2.6, -1.21, 2.34], ["C", 2.73, 0.01, -2.53], ["C", -2.73, 0.0, -2.53], ["N", 2.57, 1.21, -2.48], ["N", -2.58, -1.2, -2.48], ["N", -0.7, -3.2, -2.01], ["N", -2.07, -3.22, 0.41], ["N", 0.69, 3.21, -2.02], ["N", 2.06, 3.23, 0.41]], "-1": [["N", 0.13, 1.29, 0.02], ["N", -0.13, -1.29, 0.05], ["Si", -0.52, -2.81, -0.33], ["Si", 0.52, 2.82, -0.33], ["C", 2.75, 0.02, 2.31], ["C", -2.75, -0.02, 2.31], ["N", 2.61, 1.22, 2.33], ["N", -2.61, -1.22, 2.34], ["C", -2.74, 0.0, -2.55], ["C", 2.74, 0.01, -2.55], ["N", -2.6, -1.2, -2.52], ["N", 2.6, 1.2, -2.53], ["N", -0.7, -3.19, -2.02], ["N", 0.7, 3.21, -2.03], ["N", -2.05, -3.24, 0.4], ["N", 2.05, 3.25, 0.4]]}}}, "notes": {"on all the methods": ["Charges from +1 to −1 were calculated, in a supercell of 84 atoms whose images lie 10.9 Å apart. There, at one mean-value k-point, away from Γ, VASP relaxed 26 defect structures with PBEsol, and then, with r²SCAN, the best at each charge that the defect held. A relaxation stops, often at its first step in the second functional, once it is predicted to gain under 4 meV more in the first or 8 meV in the second (16 after its first step), and that gain is counted. One that runs out of steps may have up to 50 meV left. The size correction (after Kumagai and Oba) uses a static permittivity of 5.0 to 8.9 by axis. Of the structures in PBEsol, 16 began from random distortions, at charges of 0 and −1. Where PBEsol left other forms near the best there, the lowest few were relaxed in r²SCAN too. That stage found no clearly lower state that is counted.", "Only the nearest neighbours are listed, so longer bonds may be left out.", "Every value leaves out spin–orbit coupling, which in r²SCAN hardly changes the host's gap.", "The host was relaxed with its symmetry kept. On a coarser k-mesh that both codes took, VASP's gap with the supercell's PAW files differs from our DFT code's in HSE06 by +0.001 eV (+0.0%), and in DD-RSH-CAM by +0.026 eV (+0.4%).", "DD-RSH-CAM's share of exact exchange comes from the electronic permittivity in r²SCAN, and wasn't made self-consistent. Fitted to the screening in the random-phase approximation on r²SCAN's bands, its inverse range is 1.31 Å⁻¹.", "The search can still miss a lower structure. In 91 settled defects of a random sample, twelve further random starting structures at each charge that they held lowered the least energy at some Fermi level by over 0.1 eV in 11, in r²SCAN's first supercell. The median of those falls was 0.4 eV (17% of the gap), and the largest 1.9 eV. Counting unstable charges too, 27 of 424 states fell by over 0.1 eV. This record's values include no such further random structures.", "To scale any error here, 0.1 eV is 1.7% of this crystal's gap in HSE06. The tests and other runs of ours that the methods' notes cite mostly used earlier builds of the programs."], "on r²SCAN": ["Aligned by the mean electrostatic potential, HSE06's valence-band top lies 0.61 eV below r²SCAN's, and its conduction-band bottom 0.23 eV above r²SCAN's, whose gap is 4.94 eV with the supercell's settings. Unless it is said below, a deep level stays put while those edges move, so its depth changes by that edge's shift.", "With r²SCAN, VASP also relaxed the states that are stable or nearly so in a larger supercell, of 168 atoms whose images lie 13.9 Å apart, and corrected them likewise. That changed their energies by −0.01 eV at 0 with the hole trapped and +0.04 eV at −1. The results include those changes, while the structures and the relaxation that follows a capture are the first cell's. Any other charge takes the change of the nearest one that was repeated without a trapped carrier. Counting from the valence-band top, the first cell alone gave (0/−1) at 2.24 eV.", "At the level (0/−1) the hole is localised on and around one N (one with 1 B and 1 Si neighbours). Its energy is taken from the orbital that it empties, in the distorted cell with that orbital filled, since r²SCAN would spread it out, and moves with the valence-band top from r²SCAN to HSE06. It isn't known whether the defect can turn positive, since no starting structure put a second hole into the first one's distortion.", "At a charge of −1, it has 2 N at 1.30 Å, where C had 2 N at 1.20 Å. At a charge of 0 the defect has the localised hole. 43% of its orbital is on one N, with 42% on another N nearby. The first N's bond to B, of 1.30 Å, hardly changes, and its bond to Si, of 1.61 Å, lengthens by 0.06 Å.", "By these energies the crystal can't form from N₂ at 1000 K and 1 bar (−1.03 eV for N), so, of the growths that its competing phases allow, the one that needs the least of that gas is taken, whether or not it is the best. These energies put the crystal 82 meV per atom above its competing phases of other formulas, so it is taken as level with them, which narrows the chemical potentials' range or fixes them.", "At a charge of 0 the defect can capture an electron from the conduction-band bottom, which frees 3.49 eV. The atoms then move, by 1.1 amu^½ Å in mass-weighted distance, and give 0.63 eV to phonons, so the emission peaks at 2.85 eV. Of that relaxation, 0.27 eV is the correction for the cell's size, mostly for the ions' polarisation beyond it. The motion and its forces are only those within the cell. By the forces that set off that motion, the phonons' mean energy is 107 meV, and so the Huang–Rhys factor is 5.9. That makes the band 0.61 eV wide at half its height in the cold, and 0.62 eV at 300 K. The two states' parabolas cross 3.2 eV up, which is the classical barrier to capture without light. Any error in HSE06's gap passes into these energies. Stiff modes rule the phonons' mean energy, so the Huang–Rhys factor is a lower bound. The electron is taken from its band's edge, though by this method it first traps itself in this crystal, by 1.38 eV, which would lower the zero-phonon line by as much. In our tests of an earlier version of this method in GaN, emission peaks were 0.15 to 0.9 eV too low, or 4 to 26% of its gap.", "By this method a hole also traps itself in the perfect crystal, by 0.30 eV, so no more than the rest of its depth binds it to the defect.", "With the Fermi level less than 0.93 eV below the conduction-band bottom its energy is below zero, so it would form until it had pushed the Fermi level back. No growth is in equilibrium with so unstable a crystal. ", "HSE06 often makes so wide a gap too narrow, by a few tenths of an eV or, in the widest, by over 2 eV, so levels may lie further from one edge or both than is given, and one just inside the true gap may be missed. The edges' error also passes into the formation energies of charged states, and of those with a shallow or localised carrier.", "The chemical potentials rest on energies at 0 K in r²SCAN, by our DFT code, of the elements, the host and any competing phases, each relaxed within its symmetry and searched for lower magnetic states in small cells. Those phases were picked from lists of known and predicted crystals by earlier calculations and learned potentials' estimates, so one may have been missed. Unmeasured cells that seem to be only the host with a little of the guest weren't counted.", "The formation energy depends only on the difference between the two chemical potentials, and other pairs may give the same."], "on HSE06": ["Our DFT code then relaxed the perfect cell and four of the defect's structures in HSE06, on the same lattice. The perfect cell's atoms moved by up to 0.01 Å, which gained 0.07 eV, and the defect's structures were given the same moves beforehand. The valence-band top and the gap of 5.78 eV are HSE06's by our DFT code for the crystal's own cell, whose atoms were relaxed likewise, but on a k-mesh and with its symmetry kept. That widened the gap by 0.01 eV.", "At each structure's end our DFT code searched for a lower electronic state, with the net spin free. The atoms were held in that search, so it can miss a state that is lower only once they have moved. For the states that count it found none more than 0.03 eV lower.", "With r²SCAN, VASP also relaxed the states that are stable or nearly so in a larger supercell, of 168 atoms whose images lie 13.9 Å apart, and corrected them likewise. That changed their energies by −0.01 eV at 0 and +0.04 eV at −1. HSE06 wasn't run in that cell, and its energies at those charges are given the same changes. Any other charge takes the change of the nearest one that was repeated without a trapped carrier. Where its own hole is spread and not trapped, that state takes the change of the one without it.", "As the Fermi level rises through the gap, the defect's charge goes from 0 to −1. (0/−1) lies 1.61 eV above the valence-band top and 4.17 eV below the conduction-band bottom. No positive state was found to be stable in the gap (but no starting structure put a second hole into the first one's distortion).", "Counting from the valence-band top, the study from r²SCAN's energies, in HSE06's gap of 5.77 eV on r²SCAN's structure, has (0/−1) at 2.28 eV. That study's energy at a charge of 0 isn't plain r²SCAN's, whose self-interaction tends to spread a carrier. The trapped hole's energy is taken from its orbital, as calculated in the same structure without that carrier.", "At a charge of −1, it has 2 N at 1.30 Å, where C had 2 N at 1.20 Å. At a charge of 0, with one unpaired electron and 78% of the atoms' spin on two N, it has 2 N at 1.30 Å, where C had 2 N at 1.20 Å.", "The defect's own relaxation in HSE06 gained 0.09 eV at +1, 0.01 eV at 0 and 0.02 eV at −1. With self-interaction taken out, the study in r²SCAN traps a hole 2.28 eV from the valence-band top, at a charge of 0. Methods can differ by half an eV or more on such a carrier, even on one structure.", "At a charge of 0 the defect can capture an electron from the conduction-band bottom, which frees 4.17 eV. The atoms then move, by 1.1 amu^½ Å in mass-weighted distance, and give 0.71 eV to phonons, so the emission peaks at 3.46 eV. Of that relaxation, 0.28 eV is the correction for the cell's size, mostly for the ions' polarisation beyond it. The motion and its forces are only those within the cell. By the forces that set off that motion, the phonons' mean energy is 105 meV, and so the Huang–Rhys factor is 6.8. That makes the band 0.64 eV wide at half its height in the cold, and 0.65 eV at 300 K. The two states' parabolas cross 4.2 eV up, which is the classical barrier to capture without light. Any error in HSE06's gap passes into these energies. Stiff modes rule the phonons' mean energy, so the Huang–Rhys factor is a lower bound. This hybrid's light, as it's calculated here, wasn't checked against measurement.", "HSE06 often makes so wide a gap too narrow, by a few tenths of an eV or, in the widest, by over 2 eV, so levels may lie further from one edge or both than is given, and one just inside the true gap may be missed.", "The search can miss holes that are trapped on separate anions, and the hybrid was given a further start for them only where its notes say so, on one choice of atoms. So a state with several holes may lie lower than any here, by some tenths of an eV or more, which would move or add levels on the valence band's side."], "on DD-RSH-CAM": ["Our DFT code then relaxed the perfect cell and four of the defect's structures in DD-RSH-CAM, on the same lattice. The perfect cell's atoms moved by up to 0.05 Å, which gained 0.36 eV, and the defect's structures were given the same moves beforehand. The valence-band top and the gap of 7.46 eV are DD-RSH-CAM's by our DFT code for the crystal's own cell, whose atoms were relaxed likewise, but on a k-mesh and with its symmetry kept. That widened the gap by 0.04 eV. DD-RSH-CAM's share of exact exchange falls from 100% at short range to 30% at long range, which is the inverse of the crystal's electronic permittivity, and is half way between at 0.4 Å.", "At each structure's end our DFT code searched for a lower electronic state, with the net spin free. The atoms were held in that search, so it can miss a state that is lower only once they have moved. For the states that count it found none more than 0.03 eV lower.", "With r²SCAN, VASP also relaxed the states that are stable or nearly so in a larger supercell, of 168 atoms whose images lie 13.9 Å apart, and corrected them likewise. That changed their energies by −0.01 eV at 0 and +0.04 eV at −1. DD-RSH-CAM wasn't run in that cell, and its energies at those charges are given the same changes. Any other charge takes the change of the nearest one that was repeated without a trapped carrier. Where its own hole is spread and not trapped, that state takes the change of the one without it.", "As the Fermi level rises through the gap, the defect's charge goes from +1 to 0, then −1. (+1/0) lies 0.61 eV above the valence-band top and 6.85 eV below the conduction-band bottom. (0/−1) lies 2.57 eV above the valence-band top and 4.89 eV below the conduction-band bottom.", "Counting from the valence-band top, the study from r²SCAN's energies, in HSE06's gap of 5.8 eV, has (0/−1) at 2.28 eV. That puts (0/−1) 3.49 eV below HSE06's conduction-band bottom. That study's energy at a charge of 0 isn't plain r²SCAN's, whose self-interaction tends to spread a carrier. The trapped hole's energy is taken from its orbital, as calculated in the same structure without that carrier.", "At a charge of −1, it has 2 N at 1.29 Å, where C had 2 N at 1.19 Å. At a charge of 0, with one unpaired electron and 80% of the atoms' spin on two N, it has 2 N at 1.29 Å, where C had 2 N at 1.19 Å. At a charge of +1, with two unpaired electrons and 79% of the atoms' spin on two N, it has 2 N at 1.30 Å, where C had 2 N at 1.19 Å.", "The defect's own relaxation in DD-RSH-CAM gained 0.30 eV at +1, 0.03 eV at 0 and 0.03 eV at −1. With self-interaction taken out, the study in r²SCAN traps a hole 2.28 eV from the valence-band top, at a charge of 0. Methods can differ by half an eV or more on such a carrier, even on one structure.", "At a charge of 0 the defect can capture an electron from the conduction-band bottom, which frees 4.89 eV. The atoms then move, by 1.1 amu^½ Å in mass-weighted distance, and give 0.76 eV to phonons, so the emission peaks at 4.13 eV. Of that relaxation, 0.28 eV is the correction for the cell's size, mostly for the ions' polarisation beyond it. The motion and its forces are only those within the cell. By the forces that set off that motion, the phonons' mean energy is 111 meV, and so the Huang–Rhys factor is 6.9. That makes the band 0.68 eV wide at half its height in the cold, and 0.69 eV at 300 K. The two states' parabolas cross 5.6 eV up, which is the classical barrier to capture without light. Any error in DD-RSH-CAM's gap passes into these energies. Stiff modes rule the phonons' mean energy, so the Huang–Rhys factor is a lower bound. This hybrid's light, as it's calculated here, wasn't checked against measurement.", "No starting structure put a second hole into the first one's distortion, so a state with two may lie lower than any here, which would deepen its level or add one.", "The search can miss holes that are trapped on separate anions, and the hybrid was given a further start for them only where its notes say so, on one choice of atoms. So a state with several holes may lie lower than any here, by some tenths of an eV or more, which would move or add levels on the valence band's side."]}, "run_times": ["HSE06 single point, with a search for lower states, in our DFT code, 2 runs (84 atoms): 98 to 262 s each on 8 vCPUs (AMD EPYC).", "HSE06 relaxation, with a search for lower states, in our DFT code, 5 runs (84 atoms): 236 to 2,114 s each on 8 vCPUs (AMD EPYC, Intel Xeon).", "HSE06 band edges of the host in our DFT code (14 atoms): 15 s on 16 vCPUs (AMD EPYC).", "HSE06 relaxation of the host's own cell in our DFT code (14 atoms): 46 s on 8 vCPUs (Intel Xeon).", "HSE06 band edges of the host in our DFT code (14 atoms): 40 s on 8 vCPUs (AMD EPYC).", "DD-RSH-CAM single point, with a search for lower states, in our DFT code, 2 runs (84 atoms): 148 to 283 s each on 8 vCPUs (AMD EPYC).", "DD-RSH-CAM relaxation, with a search for lower states, in our DFT code, 5 runs (84 atoms): 460 to 2,082 s each on 8 vCPUs (AMD EPYC).", "DD-RSH-CAM band edges of the host in our DFT code (14 atoms): 22 s on 16 vCPUs (AMD EPYC).", "DD-RSH-CAM relaxation of the host's own cell in our DFT code (14 atoms): 86 s on 8 vCPUs (AMD EPYC).", "DD-RSH-CAM band edges of the host in our DFT code (14 atoms): 120 s on 8 vCPUs (Intel Xeon).", "HSE06 single point of a reference in our DFT code, 2 runs (4 to 12 atoms): 19 to 26 s each on 8 vCPUs (AMD EPYC).", "r²SCAN single point, with a search for lower states, in our DFT code, 3 runs (84 atoms): 35 to 97 s each on 8 vCPUs (AMD EPYC, Intel Xeon).", "r²SCAN single point of a reference in our DFT code, 2 runs (4 to 12 atoms): 3 to 4 s each on 8 vCPUs (AMD EPYC)."]}